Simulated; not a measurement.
{"formula": "Cs2EuF5", "space_group": "C2/m", "property": "refractive index and optical absorption", "method": {"name": "r²SCAN by independent particles, moved to HSE06's gap, without excitons, local fields, phonons or spin–orbit coupling", "program": "dft", "known_error": "We have no test on magnets, and in our tests on 54 other crystals with direct gaps over 1.2 eV, it missed the refractive index measured below the gap by 3% on average."}, "notes": ["Spin–orbit coupling, which is left out, splits a partly filled f shell, and may change the gap and this spectrum markedly.", "The onsets share the error of HSE06's gap. We have no test on trivalent europium, whose empty 4f level may set the gap, and in our tests on three chalcogenides of divalent europium, whose gaps start from 4f levels, HSE06 was 1 to 1.5 eV narrower than the measured gap.", "Coordinates of k are in the reciprocal axes of the conventional cell.", "The remaining notes are on the crystal's structure and ground state.", "r²SCAN puts Eu's filled 4f levels too high, which narrows the gap of a compound of divalent Eu or closes it, and its volume can be 5% too small. It also binds trivalent Eu too weakly, by about 0.6 eV for each Eu atom beyond its usual error, in our test against measurement.", "Beside the open 4f shell of trivalent Ce, Eu or Yb, the gap in r²SCAN usually opens at the 4f levels, and was 4 to 8 times too narrow in our tests on five oxides.", "r²SCAN can choose the wrong magnetic order, or give one to a crystal that really has none."], "caution": "Some of these results are doubtful; see the notes after them.", "values": {"refractive_index_at_long_wavelengths": 1.45, "electronic_permittivity": 2.1, "refractive_index_at_589_nm": 1.45, "refractive_index_at_589_nm_by_polarisation": {"at 57° from c": 1.45, "along b": 1.45, "at 26° from a": 1.46}, "birefringence_at_long_wavelengths": 0.011, "birefringence_at_589_nm": 0.011, "abbe_number": 100, "onset_of_direct_absorption_at_1_per_μm_eV": 5.13, "onset_above_band_gap_eV": 0.0, "onset_of_direct_absorption_at_10_per_μm_eV": 7.87, "direct_absorption_at_589_nm_per_μm": 0, "efficiency_of_an_ideal_solar_cell_0.5_μm_thick_by_direct_absorption_percent": 0.0}, "structure": {"cell": {"a": 14.891, "b": 6.584, "c": 8.275, "beta": 120.77}, "sites": [["Cs", "4i", 0.0216, 0, 0.7572], ["Cs", "4i", 0.3295, 0, 0.7237], ["Eu", "4i", 0.3199, 0, 0.2265], ["F", "4e", 0.25, 0.25, 0], ["F", "4i", 0.1644, 0, 0.203], ["F", "4i", 0.4448, 0, 0.1589], ["F", "8j", 0.13, 0.2531, 0.5684]], "relaxed_in": "r²SCAN", "starting_structure": "a guess, made by putting other elements into another crystal's structure, and relaxing or resizing it with learned potentials"}, "ground_state": {"method": "r²SCAN", "program": "dft", "energy_above_hull_meV_per_atom": 2, "magnetic_order": "ferromagnetic", "kind_of_order_is_decided_in_this_method": false}, "notes_on_the_results": {"notes": ["Every transition is moved up by 4.25 eV, which makes the least direct gap 5.13 eV, as in HSE06. That is also its band gap.", "The transition across r²SCAN's least direct gap, at the zone-boundary point k = (0, 0, 0.5), is forbidden or nearly so: its Kane energy 2|p|²/m is under 0.01 eV. No transition at that point up to 3.0 eV higher has a mean Kane energy of 1 eV.", "Some polarisation reaches 1 per μm at 5.13 eV, and each has done so by 6.93 eV. But they don't all reach it at once until 7.16 eV.", "Up to 12 eV, the mean ε₂, smoothed by 0.1 eV, has peaks of 0.36 at 8.1 eV and 0.20 at 9.1 eV.", "The shift exceeds the gap that it corrects, so the strength of the absorption near the edge is uncertain. Where that absorption is strong, the index is uncertain too, even at long wavelengths. In a magnet one shift for all transitions is crude, and those within an ion's own shell, which colour many such crystals, are missing. r²SCAN misplaces the f levels of Eu, so the transitions from or to them are unreliable.", "The remaining notes are on the crystal's structure and ground state.", "Its Eu has a moment of about 6 μB, which marks it as trivalent, or nearly so. The real trivalent ion has no moment in its ground state, since its orbital moment, which is left out here, cancels its spin. r²SCAN also puts its one empty majority-spin 4f level at or just above the Fermi level, which closes any real gap or makes it far too narrow.", "The magnetic order is undecided, since the lowest states are too close to rank with confidence."]}, "run_times": {"this_property": ["HSE06 single point with band energies (16 atoms, 30 k-points, bands at 8 k-points, spin-polarised): 1.7 min on 16 vCPUs (Intel Xeon).", "r²SCAN single point with independent-particle optics (16 atoms, 128 k-points, 166 bands, k·p interpolation between the k-points, spin-polarised): 34 s on 16 vCPUs (AMD EPYC).", "r²SCAN single point with independent-particle optics (16 atoms, 128 k-points, 1 k-point for the optics, 48 empty bands, spin-polarised): 2.4 min on 16 vCPUs (Intel Xeon).", "Together these used 75 vCPU-minutes."]}}